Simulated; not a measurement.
{"formula": "SrNiUS4", "space_group": "P2_1/m", "property": "relaxed structure and formation energy", "method": {"name": "r²SCAN", "program": "dft", "known_error": "On compounds of Pa to Cm in our tests, with or without rVV10, it missed over 50 measured formation enthalpies by 0.07 to 0.08 eV per atom and 147 volumes by 2.2% on average. Its competing phases and elements may have used any of our builds. Put on one zero, their energies agreed within 0.13 meV per atom in nine of ten, but about one magnetic run in fifty ended in another state."}, "notes": ["A learned potential took the relaxation's first steps, and DFT finished it. No distortion of lower symmetry was looked for, except any that an order of spins or orbitals brings, so the crystal may be unstable against one.", "The values with spin–orbit coupling rest on a further run, with no atom moved and the spins started along c. All the others leave it out. With Pa to Cm we haven't tested the coupling's effect on the formation energy against measurement, and it can differ much between functionals and between programs.", "The hull is built from a list of measured and predicted phases of these elements, in the same method. Most of those were relaxed by a learned potential and then loosely by DFT, which in a few left the potential's cell as it was.", "In our tests the cohesive energies of 22 transition metals missed by 0.4 eV per atom on average, and a compound carries its elements' errors in proportion.", "In our tests the cohesive energies of Th to Cm missed by up to 1 eV per atom.", "The states at the Fermi level are averaged over about 0.1 eV.", "A label such as S1 counts that element's sites, in the structure's order.", "Our list of phases has no other structure of this formula, so none was compared.", "A partly filled 5f shell has several states in r²SCAN, and a calculation can end in one that is up to 0.1 eV per atom above the lowest, with another gap and another ranking of the magnetic orders.", "The moments on uranium are the spins alone, without the orbital moment, which opposes the spin and is usually as large or larger. The real moments on uranium, and their order, may be quite different, or they may vanish.", "Uranium has no stable isotope, so this crystal is radioactive.", "r²SCAN puts the filled 5f levels of uranium too high and the empty ones too low, which can close a gap, and then makes its magnetic order unreliable.", "Without a U, r²SCAN can turn an insulating sulfide or selenide with moments into a metal, as r²SCAN did GaV₄S₈ in our tests, though most such metals had no gap in HSE06 either.", "r²SCAN can give a metal moments that are too large, or that the real one lacks, and can choose the wrong order."], "caution": "Some of these results are doubtful; see the notes after them.", "values": {"formation_energy_eV_per_atom": -1.559, "energy_above_hull_meV_per_atom": 87, "cohesive_energy_eV_per_atom": 4.95, "band_gap_eV": 0.0, "states_at_fermi_level_per_eV_per_atom": 0.56, "unenhanced_sommerfeld_coefficient_mJ_per_K2_per_mol_of_atoms": 1.31, "density_g_per_cm3": 5.75, "volume_Å3_per_atom": 21.13, "magnetic_order": "ferrimagnetic", "kind_of_order_is_decided_in_this_method": false, "net_moment_μB_per_formula_unit": 1.16, "formation_energy_with_spin_orbit_eV_per_atom": -1.56, "band_gap_with_spin_orbit_eV": 0.0, "states_at_fermi_level_with_spin_orbit_per_eV_per_atom": 0.54, "dimensions_of_bonding": 3, "is_polar": false, "nearest_neighbours_Å": {"Ni–S": 2.16, "U–S": 2.67, "Sr–S": 2.95}, "neighbours": {"Sr": "8 S at 2.95 to 3.15 Å", "Ni": "4 S (2 at 2.16, 1 at 2.17 and 1 at 2.24 Å) and 1 U at 3.16 Å [NiS₄ tetrahedron, angles 89 to 113°]", "U": "8 S at 2.67 to 3.10 Å and 1 Ni at 3.16 Å", "S1": "1 Ni at 2.17 Å, 3 U (1 at 2.69 and 2 at 3.10 Å) and 1 Sr at 2.96 Å", "S2": "1 Ni at 2.24 Å, 1 U at 2.67 Å and 3 Sr (1 at 2.95 and 2 at 3.11 Å)", "S3": "1 Ni at 2.16 Å, 2 U at 2.82 and 2.87 Å and 2 Sr at 3.12 and 3.15 Å"}, "shortest_distances_of_other_pairs_Å": {"Sr–Ni": 3.66}, "lowest_mixture_of_other_formulas": [{"formula": "SrU2S5", "space_group": "P2_1/c", "share_of_atoms": 0.381, "formation_energy_eV_per_atom": -2.02, "structure_is_from": "the Materials Project"}, {"formula": "Sr2US4", "space_group": "Pbam", "share_of_atoms": 0.333, "formation_energy_eV_per_atom": -2.214, "structure_is_from": "Alexandria"}, {"formula": "NiS", "space_group": "P6_3/mmc", "share_of_atoms": 0.286, "formation_energy_eV_per_atom": -0.486}], "energy_above_that_mixture_meV_per_atom": 87}, "structure": {"cell": {"a": 6.485, "b": 5.818, "c": 8.21, "beta": 107.26}, "sites": [["Sr", "2e", 0.2366, 0.25, 0.438], ["Ni", "2e", 0.7342, 0.25, 0.8254], ["U", "2e", 0.2445, 0.25, 0.9396], ["S", "2e", 0.9282, 0.25, 0.0909], ["S", "2e", 0.9308, 0.25, 0.6423], ["S", "4f", 0.4855, 0.5103, 0.7701]], "relaxed_in": "r²SCAN", "before_relaxation": {"source": "a calculated one from the Alexandria database", "space_group": "P2_1/m", "cell": {"a": 6.4, "b": 5.747, "c": 8.208, "beta": 106.68}, "sites": [["Sr", "2e", 0.2384, 0.25, 0.4389], ["Ni", "2e", 0.7331, 0.25, 0.8341], ["U", "2e", 0.2465, 0.25, 0.9415], ["S", "2e", 0.9313, 0.25, 0.0959], ["S", "2e", 0.9335, 0.25, 0.6479], ["S", "4f", 0.48, 0.5138, 0.7734]]}}, "notes_on_the_results": {"notes": ["Through its 8 S, Sr shares faces with 2 U, edges with 4 Sr, 3 Ni and 2 U, and corners with 2 Sr, 2 Ni and 4 U. Through its 4 S, Ni shares edges with 3 Sr and 4 U, and corners with 2 Sr. Through its 8 S, U shares faces with 2 Sr, edges with 2 Sr, 4 Ni and 4 U, and corners with 4 Sr and 2 U.", "The formation energy is relative to fcc Sr (ferromagnetic in r²SCAN, unlike the real metal; the moments lower that metal by about 8 meV per Sr atom), ferromagnetic fcc Ni, α-U and orthorhombic S₈.", "The magnetic order is undecided, since the lowest states are too close to rank with confidence."]}, "run_times": {"relaxation_and_ground_state": ["The learned potential PET-OMat, first guess at the structure, which DFT may not use (14 atoms): 9 s on 4 vCPUs (AMD EPYC).", "r²SCAN single point (14 atoms, 36 k-points, spin-polarised): 2.4 min on 4 vCPUs (Intel Xeon).", "r²SCAN single point, 5 runs (28 atoms, spin-polarised): from 47 s (60 k-points, light settings) to 9.8 min (144 k-points) on 16 vCPUs (Intel Xeon), summing to 19 min.", "r²SCAN relaxation, 6 runs (spin-polarised): from 88 s (14 atoms, 150 k-points, 2 steps) to 7.5 min (28 atoms, 80 k-points, 7 steps) on 16 vCPUs (Intel Xeon), summing to 31 min.", "r²SCAN relaxation, 2 runs (28 atoms, spin-polarised): 7.1 min (80 k-points, 7 steps) and 40 min (144 k-points, 5 steps) on 32 vCPUs.", "r²SCAN single point (14 atoms, 120 k-points, light settings): 25 s on 4 vCPUs (Intel Xeon).", "r²SCAN single point, 31 runs (spin-polarised): from 14 s (14 atoms, 120 k-points, light settings) to 1.9 min (14 atoms, 288 k-points) on 16 vCPUs, summing to 24 min.", "r²SCAN single point with band energies (14 atoms, 288 k-points, bands at 234 k-points, spin-polarised): 54 s on 16 vCPUs (Intel Xeon).", "r²SCAN single point with density of states (14 atoms, 80 k-points, 640-point k-mesh for the density of states, spin-polarised): 25 s on 16 vCPUs (Intel Xeon).", "r²SCAN+SOC single point with density of states (14 atoms, 80 k-points, 640-point k-mesh for the density of states): 3.0 min on 16 vCPUs (Intel Xeon).", "Together these used 46 vCPU-hours."]}}